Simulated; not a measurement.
{"formula": "KMnScTe3", "space_group": "Cmcm", "property": "magnetic ground state among collinear orders", "method": {"name": "r²SCAN+rVV10", "program": "dft", "known_error": "On insulators without a U in our tests, it told rightly whether a magnet has a net moment or is an antiferromagnet in 124 of 135, missed measured ordered moments by 0.4 μB on average, and gave an order to 9 of 22 that really have none. Its competing phases and elements may have used any of our builds. Put on one zero, their energies agreed within 0.13 meV per atom in nine of ten, but about one magnetic run in fifty ended in another state."}, "notes": ["The moments are spins alone, and a site's is that within a sphere whose radius is about 0.4 of its atom's shortest bond.", "The values with spin–orbit coupling rest on a further run, with no atom moved and the spins started along c. All the others leave it out.", "Without a U, the gap in r²SCAN+rVV10 of a compound with moments on an open d shell can be several times too narrow.", "With spin–orbit coupling a gap in r²SCAN+rVV10 is usually too narrow, so it needn't be nearer the real one than the gap without."], "caution": "Some of these results are doubtful; see the notes after them.", "values": {"magnetic_order": "antiferromagnetic", "kind_of_order_is_decided_in_this_method": true, "net_moment_μB_per_formula_unit": 0.0, "site_moments_μB": {"Mn": [4.17, -4.17]}, "with_spin_orbit": {"sizes_of_spin_moments_μB": {"Mn": 4.17}}, "without_it_on_the_same_k_points": {"sizes_of_spin_moments_μB": {"Mn": 4.17}}, "list_of_orders": [{"order": "the ground state's order (spins opposed in all of the Mn–Mn pairs at 4.29 Å, none at 5.75 Å and half at 7.99 Å)", "energy_meV_per_magnetic_atom": -84}, {"order": "spins opposed in all of the Mn–Mn pairs at 4.29 Å, half at 5.75 Å and half at 7.99 Å", "energy_meV_per_magnetic_atom": -68}, {"order": "spins opposed in none of the Mn–Mn pairs at 4.29 Å, all at 5.75 Å and none at 7.99 Å", "energy_meV_per_magnetic_atom": -59}, {"order": "spins opposed in none of the Mn–Mn pairs at 4.29 Å, all at 5.75 Å and all at 7.99 Å", "energy_meV_per_magnetic_atom": -58}, {"order": "parallel spins", "energy_meV_per_magnetic_atom": 0}]}, "structure": {"cell": {"a": 4.251, "b": 15.453, "c": 11.229}, "sites": [["K", "4c", 0, 0.2484, 0.25], ["Mn", "4c", 0, 0.5368, 0.25], ["Sc", "4a", 0, 0, 0], ["Te", "4c", 0, 0.9297, 0.25], ["Te", "8f", 0, 0.3716, 0.5495]], "relaxed_in": "r²SCAN+rVV10", "starting_structure": "a calculated one from the Alexandria database"}, "ground_state": {"method": "r²SCAN+rVV10", "program": "dft", "energy_above_hull_meV_per_atom": 0}, "notes_on_the_results": {"notes": ["By their coarse meshes of k-points, the list's energies can be several meV off.", "Spins are opposed in all of the Mn–Mn pairs at 4.25 Å and in none at 5.73 Å. The spins form alternating (110) layers, 4.1 Å apart.", "This is the lowest state found from nine collinear starts. The list's distances and energies, per Mn, are from rougher runs with fewer k-points, on the structure relaxed from parallel spins. With the two compared states relaxed and with the full k-points, this state lies 88 meV per Mn below parallel spins. The list leaves out further states, from −52 up.", "The ground state's band edges weren't searched for again with spin–orbit coupling, so its gap with that may be too wide."]}}